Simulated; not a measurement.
{"formula": "Ir3In2Sn2", "space_group": "C2/m", "property": "orbital make-up of the electronic states", "method": {"name": "r²SCAN, with Löwdin's projections of the states", "program": "our DFT code", "known_error": "In our tests on 61 crystals, our DFT code and VASP agreed within 0.05 eV on a centre and 1 point on a share nine times in ten, but another choice of orbitals often changes a share by 10 to 60% of itself, and typically moves a centre by 0.1 eV, or by 0.3 for an early metal's d and 0.7 for a metal's p."}, "notes": ["Our DFT code projects the states on free atoms' orbitals, made orthogonal by Löwdin's method, and our own script averages over energy, so counts and shares are approximate.", "A shell's centre is the mean energy of the middle 80% of its filled states, over all its element's atoms, and its marks are the means around their 10% and 90% points. Its count includes its share of the bonds, so a formally empty shell has one too.", "Energies are from the Fermi level, and states are counted down to −12 eV, or −17 for In 5s, In 5p, Sn 5s and Sn 5p. A shell may have gaps between its marks, so its centre is a mean and needn't be a level. Weight in a distant band can pull a mark far out, and the centre too.", "Densities of states are of both spins, and are converged to about 5%, except beside narrow peaks and in dips. Those at the Fermi level are averaged over about 0.1 eV, so beside a steep edge they take in its tail.", "The rest of the states lies in shells that aren't named, such as most elements' outer s, or in no orbital, as between the atoms. Most metals' empty p shells aren't projected on, so their neighbours' counts and shares take in part of that weight.", "These states are calculated without spin–orbit coupling, which would split In 5p, Ir 5d and Sn 5p."], "values": {"filled_shells": {"Ir 5d": {"electrons_per_atom": 8.1, "centre_eV": -2.79, "lower_mark_eV": -5.1, "upper_mark_eV": -0.7}, "In 5s": {"electrons_per_atom": 1.2, "centre_eV": -5.92, "lower_mark_eV": -8.6, "upper_mark_eV": -1.9}, "In 5p": {"electrons_per_atom": 1.9, "centre_eV": -3.89, "lower_mark_eV": -8.6, "upper_mark_eV": -0.8}, "Sn 5s": {"electrons_per_atom": 1.4, "centre_eV": -7.61, "lower_mark_eV": -10.0, "upper_mark_eV": -2.5}, "Sn 5p": {"electrons_per_atom": 2.5, "centre_eV": -3.69, "lower_mark_eV": -7.4, "upper_mark_eV": -0.8}}, "states_at_the_fermi_level_per_eV_per_atom": 0.61, "mean_states_per_eV_per_atom_in_ranges_from_the_fermi_level": {"−1.5 to 0 eV": 0.75, "−0.3 to 0 eV": 0.66, "0 to 0.3 eV": 0.55, "0 to 1.5 eV": 0.44}, "shares_at_the_fermi_level_percent": {"Ir 5d": 57, "Sn 5p": 17, "In 5p": 13, "In 5s": 5, "Sn 5s": 3, "the rest": 5}, "states_at_the_fermi_level_per_eV_per_atom_of_its_element": {"Ir 5d": 0.82, "In 5s": 0.11, "In 5p": 0.27, "Sn 5s": 0.061, "Sn 5p": 0.37}}, "structure": {"cell": {"a": 12.616, "b": 4.229, "c": 5.516, "beta": 107.25}, "sites": [["Ir", "2a", 0, 0, 0], ["Ir", "4i", 0.2161, 0, 0.3474], ["In", "4i", 0.1773, 0, 0.8251], ["Sn", "4i", 0.4352, 0, 0.6864]], "relaxed_in": "r²SCAN", "starting_structure": "a calculated one from the Alexandria database"}, "ground_state": {"method": "r²SCAN", "program": "our DFT code", "energy_above_hull_meV_per_atom": 114, "magnetic_order": "none"}, "notes_on_the_results": {"notes": ["Within 1.5 eV of the Fermi level the density of states, per eV and atom and averaged over about 0.1 eV, is highest (1.00) at −1.00 eV. Within 1.5 eV of the Fermi level it is lowest (0.29) at the upper end of that range."]}, "run_times": {"this_property": ["Our DFT code, r²SCAN single point with density of states (7 atoms, 567 k-points, 3,757-point k-mesh for the density of states): 43 s on 16 vCPUs (AMD EPYC)."]}}